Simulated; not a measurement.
{"formula": "HgAlTeI", "space_group": "P3m1", "property": "spin–orbit splittings at the band edges", "method": {"name": "r²SCAN with spin–orbit coupling", "program": "dft", "known_error": "In our tests on 11 semiconductors with no atom heavier than tellurium, r²SCAN's split-off energies were typically 5% under the measured ones (in Carrier and Wei, arXiv:cond-mat/0403409), while its gaps are usually too narrow, and its spin splittings have had only one test against measurement (Sakano et al., arXiv:1205.3005)."}, "notes": ["The bands, and so the gap, were made self-consistent with spin–orbit coupling, with no atom moved.", "Coordinates of k are in the reciprocal axes of the conventional cell.", "The remaining notes are on the crystal's structure and ground state.", "The gap in r²SCAN+rVV10 is typically 20 to 30% too narrow, by our tests.", "With spin–orbit coupling a gap in r²SCAN+rVV10 is usually too narrow, so it needn't be nearer the real one than the gap without."], "caution": "The crystal's structure or ground state is in some doubt; see the notes after the results.", "values": {"r²SCAN_gap_without_the_coupling_eV": 2.23, "r²SCAN_gap_with_the_coupling_eV": 1.86, "valence_top_at": "A", "conduction_bottom_at": "near k = (0, 0.46, 0.08)", "valence_spin_splitting_meV": 0, "valence_spin_splitting_coefficient_α_eV_Å": "under 0.05", "conduction_spin_splitting_meV": 48, "conduction_spin_splitting_coefficient_α_eV_Å": 0.48}, "structure": {"cell": {"a": 4.113, "c": 9.678}, "sites": [["Hg", "1a", 0, 0, 0], ["Al", "1b", "1/3", "2/3", 0.4424], ["Te", "1c", "2/3", "1/3", 0.3167], ["I", "1b", "1/3", "2/3", 0.6981]], "relaxed_in": "r²SCAN+rVV10", "starting_structure": "a calculated one from the Alexandria database"}, "ground_state": {"method": "r²SCAN+rVV10", "program": "dft", "energy_above_hull_meV_per_atom": 82, "magnetic_order": "none"}, "notes_on_the_results": {"notes": ["Without the coupling, neither edge is a threefold level that lies clear of the other bands, so no split-off energy is given.", "Spins at the valence edge: the band's two branches lie within 1 meV of each other. Near A they have no splitting that is linear in k, or one with a coefficient under 0.05 eV Å.", "Spins at the conduction edge: the band's two branches lie 48 meV apart. The edge lies 0.091 Å⁻¹ from M, where time reversal makes them meet, and 11 meV lower than the band there. Near M they part by 2αk, with a linear coefficient α of 0.48 eV Å along [1 0 0], 0.26 along [1 2 −1], and next to nothing at right angles to both. The edge's offset is partly in a direction with less splitting, and parts the levels only as 0.047 Å⁻¹ would at the largest α. The spins circle round the point at right angles to k, in Rashba's pattern. Their component along any one axis makes up at most 77% of their squared length, with each direction of k weighted by its splitting squared. The points that are equivalent to it, or nearly, have other axes, and over them all the share is 51%. Rashba's pattern makes up 92% of the spins' squared length, with the same weights.", "The remaining notes are on the crystal's structure and ground state.", "The crystal's relaxation moved far from the starting structure.", "The crystal's relaxation began in space group Cm with 4 atoms in the primitive cell, and ended within 0.03 Å of the higher symmetry of space group P3m1."]}, "run_times": {"this_property": ["r²SCAN single point, 2 runs (4 atoms): 9 s (72 k-points) and 15 s (243 k-points) on 4 vCPUs (Intel Xeon).", "r²SCAN single point with band energies, 2 runs (4 atoms, 72 k-points): 13 s (bands at 38 k-points) and 23 s (bands at 127 k-points) on 4 vCPUs (Intel Xeon).", "r²SCAN+SOC single point with band energies (4 atoms, 72 k-points, with a search for the band edges over many further k-points): 21 s on 16 vCPUs (Intel Xeon).", "Together these used 9.6 vCPU-minutes."]}}